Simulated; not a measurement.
{"title": "The resistivity that dilute S adds to Rh", "method": "Plane-wave PAW DFT in our DFT code, at 570 eV with a Fermi–Dirac smearing of 0.1 eV. In a small cell of 64 sites, r²SCAN relaxed each defect from one or more shaken starts with no symmetry, and the lowest end was searched for lower electronic and magnetic states in each functional but LAK, which is run without spin, and only where r²SCAN finds no moment. A moment that gains under 0.01 eV is dropped. That form, and up to two within 0.2 eV of it, were then relaxed with their symmetry held in a large cell of 216 sites at the crystal's own lattice, which chose between them. The resistivity is that of a lone defect in the infinite metal, to all orders in the large cell's self-consistent potential (on 3×3×3 k-points), and is averaged over its equivalent sites and orientations. One at.% is one defect for each 100 of the crystal's atoms. PBEsol, RPBE and LAK take the same structure, scaled to their own volume of the crystal. It's the cold, dilute limit, with no phonons, clusters or Kondo effect, and with no spin–orbit coupling unless that is named.", "our tests": "In our r²SCAN tests on about ten symmetric defects in six good metals, a denser mesh or a smearing of 0.04 eV changed the resistivity by at most 2%, and a cell of half the size by at most 4% (or 5% for one very weak scatterer). On 28 impurities' places, about twice as many fresh starts of the same kinds found nothing lower by more than about 0.01 eV, but other kinds of start often did. The functionals' spread is no bound on the error. Every guest between the sites also had a separate search, which began with it in a host atom's place. That found a lower form for about one in twelve, all in compounds, and their records give that form or tell of it. About half of all the guests between the sites also had a wider search in VASP, which led to a form lower than ours for about 4% of them, so some of the rest probably have one too. Where H, B, C, N, O, F, P, S, Cl or Ar stands for a host atom, it was also searched from farther off that site. That found a lower form or pair at about one site in five, as their records say. Other guests had that search only in a few roomy hosts. About 600 of the searched sites also had a wider search in VASP, which led to a still lower form or pair at about 4% of them, so some of the rest probably have one too.", "lab check": "This method passed its lab check on elemental metals. The main method differed from the measured residual resistivities of 67 solutes and vacancies, in 12 elemental metals, by 30% on average, where our limit for passing is 35%. The 6 vacancies were off by a factor of 1.6 on average (5 too high), and the 12 solutes in cobalt by a factor of 1.6 on average (11 too low). The worst was a magnetic solute, too low by a factor of 4.9 in r²SCAN, but within a quarter in three other functionals. The main method differed from 6 less certain values, among them Ru's only two, by a factor of 2.3 on average. We found no measurement for Rh, Ir or a compound.", "host": {"formula": "Rh", "structure": "fcc", "space group": "Fm-3m (225)", "a, b and c in r²SCAN, Å": [3.802, 3.802, 3.802]}, "defects": [{"defect": "S between the sites", "the added resistivity in the dilute limit, in µΩ·cm per at.%, as a mean over directions": {"r²SCAN": 3.83, "PBEsol": 3.91, "RPBE": 3.96, "LAK": 3.8}, "the methods' range, as % of their mean": 4, "that resistivity from the small cell, in r²SCAN": {"relaxed": 3.66}, "the relaxed defect, in r²SCAN": {"nearest atoms' distances from it, Å (and those of their sites in the perfect crystal)": ["6 Rh at 2.13 (1.90)"], "largest move of a host atom, Å": 0.23, "swelling of the crystal at a fixed number of sites, Å³, from the stress": 19.6, "Bader charge, e": -0.2}, "search": {"starts": 3, "of which ended in this form": 2, "next lowest ends, in r²SCAN": [{"eV higher, in the small cell": 1.84, "nearest atoms": {"Rh": 4}, "shortest distance, Å": 2.02}]}}, {"defect": "S on the Rh site", "the added resistivity in the dilute limit, in µΩ·cm per at.%, as a mean over directions": {"r²SCAN": 4.24, "PBEsol": 4.28, "RPBE": 4.25, "LAK": 4.21}, "the methods' range, as % of their mean": 2, "that resistivity from the small cell, in r²SCAN": {"relaxed": 4.23, "with the host's atoms left on their sites": 4.17}, "the relaxed defect, in r²SCAN": {"nearest atoms' distances from it, Å (and those of their sites in the perfect crystal)": ["4 Rh at 2.34 (2.31)", "4 Rh at 2.77 (2.75)"], "largest move of a host atom, Å": 0.03, "distance from the site's middle, Å": 0.58, "swelling of the crystal at a fixed number of sites, Å³, from the stress": 2.3, "Bader charge, e": -0.33}, "search": {"starts": 2, "of which ended in this form": 2}}], "where it sits": {"about": "Each place's energy over the lowest one's, in eV, with any host atom that it replaces returned to the crystal. Vibrations are left out, and this doesn't say how much dissolves.", "between the sites": {"r²SCAN": 0.8, "PBEsol": 0.96, "RPBE": 0.65}, "on the Rh site": {"r²SCAN": 0.0, "PBEsol": 0.0, "RPBE": 0.0}}, "series": ["The resistivity of S between the sites in conductors for wiring", "The resistivity of foreign atoms between the sites of Rh", "The resistivity of S in place of an atom in conductors for wiring", "The resistivity of foreign atoms on the Rh site of Rh"], "structures, in r²SCAN": {"crystal": {"primitive vectors, Å": [[0.0, 1.9011, 1.9011], [1.9011, 0.0, 1.9011], [1.9011, 1.9011, 0.0]], "atoms, Å": ["Rh 0 0 0"], "supercell, in primitive vectors": [[6, 0, 0], [0, 6, 0], [0, 0, 6]]}, "S between the sites": {"place in the crystal, Å": [1.901, 1.901, 1.901], "nearest atoms, from there": ["S 0 0 0", "Rh 0 0 -2.134", "Rh 0 -2.134 0", "Rh 2.134 0 0", "Rh -2.134 0 0", "Rh 0 2.134 0", "Rh 0 0 2.134", "Rh -1.933 -1.933 -1.933", "Rh 1.933 1.933 -1.933", "Rh 1.933 -1.933 1.933", "Rh 1.933 1.933 1.933", "Rh -1.933 -1.933 1.933", "Rh -1.933 1.933 -1.933", "Rh -1.933 1.933 1.933", "Rh 1.933 -1.933 -1.933"]}, "S on the Rh site": {"place in the crystal, Å": [0.0, 0.0, 0.0], "nearest atoms, from there": ["S 0 0.582 0", "Rh 1.908 -0.032 1.908", "Rh -1.908 -0.032 -1.908", "Rh -1.908 -0.032 1.908", "Rh 1.908 -0.032 -1.908", "Rh -1.9 -1.92 0", "Rh 0 -1.92 1.9", "Rh 0 -1.92 -1.9", "Rh 1.9 -1.92 0", "Rh 1.925 1.907 0", "Rh 0 1.907 -1.925", "Rh 0 1.907 1.925", "Rh -1.925 1.907 0", "Rh 0 -3.794 0", "Rh 0 -0.018 3.795", "Rh -3.795 -0.018 0", "Rh 3.795 -0.018 0", "Rh 0 -0.018 -3.795", "Rh 0 3.83 0"]}}, "run_times": ["r²SCAN relaxation of the perfect crystal in our DFT code (1 atoms): 4 s on 8 vCPUs (AMD EPYC).", "r²SCAN relaxations from several starts, without symmetry, in our DFT code, 2 runs (64 to 65 atoms): 1,110 to 1,165 s each on 16 vCPUs (AMD EPYC).", "r²SCAN search for lower electronic states in our DFT code, 2 runs (64 to 65 atoms): 749 to 1,021 s each on 16 vCPUs (AMD EPYC).", "PBEsol stresses of the perfect crystal, for its volume, in our DFT code (1 atoms): 6 s on 8 vCPUs (AMD EPYC).", "PBEsol search for lower electronic states in our DFT code, 2 runs (64 to 65 atoms): 517 to 582 s each on 16 vCPUs (AMD EPYC).", "RPBE stresses of the perfect crystal, for its volume, in our DFT code (1 atoms): 6 s on 8 vCPUs (AMD EPYC).", "RPBE search for lower electronic states in our DFT code, 2 runs (64 to 65 atoms): 297 to 607 s each on 16 vCPUs (AMD EPYC).", "r²SCAN relaxation in our DFT code, 2 runs (216 to 217 atoms): 170 to 731 s each on 16 vCPUs (AMD EPYC).", "r²SCAN residual resistivity in our DFT code, 5 runs (64 to 217 atoms): 62 to 625 s each on 16 vCPUs (AMD EPYC).", "PBEsol residual resistivity in our DFT code, 2 runs (216 to 217 atoms): 465 to 479 s each on 16 vCPUs (AMD EPYC).", "RPBE residual resistivity in our DFT code (217 atoms): 401 s on 16 vCPUs (AMD EPYC).", "LAK stresses of the perfect crystal, for its volume, in our DFT code (1 atoms): 7 s on 8 vCPUs (AMD EPYC).", "LAK residual resistivity in our DFT code (217 atoms): 479 s on 16 vCPUs (AMD EPYC).", "r²SCAN single point on the perfect supercell in our DFT code, 2 runs (64 to 216 atoms): 8 to 33 s each on 16 vCPUs (AMD EPYC).", "PBEsol single point on the perfect supercell in our DFT code (216 atoms): 31 s on 16 vCPUs (AMD EPYC).", "RPBE single point on the perfect supercell in our DFT code (216 atoms): 27 s on 16 vCPUs (AMD EPYC).", "r²SCAN stresses of the perfect crystal, for its volume, in our DFT code (1 atoms): 9 s on 8 vCPUs (AMD EPYC).", "RPBE residual resistivity in our DFT code, in which at least one calculation stopped for want of memory: 505 s on 16 vCPUs (AMD EPYC).", "RPBE residual resistivity in our DFT code (216 atoms): 20 s on one H200.", "LAK residual resistivity in our DFT code, in which at least one calculation stopped for want of memory: 371 s on 16 vCPUs (AMD EPYC).", "LAK residual resistivity in our DFT code (216 atoms): 29 s on one H200."]}